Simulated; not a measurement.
{"formula": "Hf2Rh3Sn2", "space_group": "R3m", "property": "magnetic moments under pressure", "method": {"name": "r²SCAN, from cells of slightly less and more volume with the shape and atoms relaxed, at 0 K", "program": "dft", "known_error": "In our tests of r²SCAN on three strongly magnetic metals, the net moment's fall with pressure was within 12% of the measured one in two of them, but three times too small in YFe₂, and in 29 crystals whose d ln m/d ln V was 1 or more, another meta-GGA found no magnetic order in half, and typically differed by a factor of two in the rest."}, "notes": ["The values leave out spin–orbit coupling.", "The remaining notes are on the crystal's structure and ground state.", "The magnetic orders were compared without spin–orbit coupling, which is strong on Rh, and can change which is lowest.", "r²SCAN can give a metal moments that are too large, or that the real one lacks, and can choose the wrong order."], "values": {"log_moment_slope_with_log_volume": 0.43, "hydrostatic_bulk_modulus_GPa": 169}, "structure": {"cell": {"a": 4.506, "c": 21.994}, "sites": [["Hf", "3a", 0, 0, 0], ["Hf", "3a", 0, 0, 0.4932], ["Rh", "3a", 0, 0, 0.1234], ["Rh", "3a", 0, 0, 0.6202], ["Rh", "3a", 0, 0, 0.8726], ["Sn", "3a", 0, 0, 0.2511], ["Sn", "3a", 0, 0, 0.7438]], "relaxed_in": "r²SCAN", "starting_structure": "a guess, made by putting other elements into another crystal's structure, and relaxing or resizing it with learned potentials"}, "ground_state": {"method": "r²SCAN", "program": "dft", "energy_above_hull_meV_per_atom": 0, "magnetic_order": "ferromagnetic"}, "notes_on_the_results": {"notes": ["With 2% less and more volume (steps of 0.02 in ln V), and the shape and atoms relaxed, in the same magnetic order, the pressure changes by +3.55 and −3.23 GPa, which is a bulk modulus of 169 GPa. Each 1% of volume changes a by 0.32% and c by 0.36%.", "The integral of the spin density's size, which is 0.16 μB per atom, changes by −0.86% when squeezed and by +0.85% when stretched, so d ln m/d ln V is 0.43. The net moment changes by −0.002 and +0.002 μB per formula unit."]}, "run_times": {"this_property": ["r²SCAN relaxation in a fixed cell, 5 runs (7 atoms, 864 k-points, spin-polarised): from 28 s (2 steps) to 49 s (4 steps) on 16 vCPUs (AMD EPYC), summing to 3.3 min."]}}